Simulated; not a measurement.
{"material": "amorphous Hf₇₅Si₂₅ oxide", "nominal_atomic_percent": {"Hf": 25.0, "O": 66.67, "Si": 8.33}, "how_its_cells_were_made": "The learned potential PET-MAD-S 1.6 cooled 6 melts of about 100 atoms (starting temperature 4300 to 4500 K) at 94 to 98 K/ps, with its pressure corrected to DFT's, to 45% of their starting temperature, and then to 300 K in a few ps. VASP, in r²SCAN+rVV10 without spin, then relaxed each glass's atoms and volume at 0 K. Springs kept the hot anions from pairing. So fast a quench leaves more disorder than a real glass has, and the composition may really crystallise or unmix.", "cell": "Number 2 of 6. One cell's values scatter about the glass's.", "atoms_in_the_cell": {"Hf": 25, "O": 68, "Si": 9}, "structure": {"method": "A learned potential's quench, last relaxed in r²SCAN+rVV10 by our DFT code.", "cubic_cell_side_angstrom": 11.054, "positions_angstrom": {"Hf": [[10.79, 5.49, 4.0], [9.98, 6.37, 8.99], [9.71, 3.68, 0.93], [0.06, 6.83, 0.96], [3.31, 0.34, 3.69], [0.41, 7.51, 6.24], [2.68, 9.5, 1.13], [10.17, 9.6, 0.33], [6.65, 6.03, 9.53], [7.06, 1.01, 10.75], [3.54, 9.81, 7.01], [6.36, 1.11, 7.49], [8.96, 0.88, 2.28], [10.93, 9.39, 3.47], [5.95, 9.69, 4.92], [5.34, 4.98, 5.99], [1.42, 4.22, 10.4], [6.9, 8.02, 7.27], [4.32, 3.36, 0.81], [8.19, 3.24, 5.42], [2.99, 7.6, 4.33], [9.24, 10.77, 5.89], [6.0, 2.23, 3.3], [1.17, 1.65, 1.47], [0.25, 4.09, 6.81]], "O": [[1.36, 10.67, 7.59], [6.97, 3.46, 7.22], [4.21, 6.18, 4.9], [5.41, 0.5, 4.17], [5.11, 11.01, 6.54], [4.86, 2.07, 8.25], [10.09, 3.9, 4.98], [6.48, 10.78, 9.05], [10.5, 5.27, 10.76], [6.15, 6.14, 7.44], [2.23, 0.26, 0.58], [5.88, 10.0, 0.2], [2.98, 7.26, 2.32], [3.76, 8.07, 0.1], [6.73, 6.36, 3.01], [5.88, 3.24, 4.97], [6.97, 6.0, 0.4], [7.02, 7.73, 5.19], [0.15, 5.14, 2.14], [8.56, 10.75, 0.5], [10.79, 10.89, 1.86], [8.55, 4.82, 2.09], [10.38, 2.36, 2.26], [10.19, 6.1, 7.0], [11.02, 0.63, 5.51], [7.45, 5.18, 5.22], [10.07, 8.26, 2.09], [9.46, 3.3, 7.36], [7.47, 9.82, 6.4], [4.01, 9.86, 8.99], [0.13, 10.35, 9.92], [6.48, 9.3, 2.96], [4.19, 2.12, 2.48], [8.23, 7.2, 8.6], [7.79, 1.99, 9.06], [5.52, 4.41, 9.49], [6.72, 0.63, 1.9], [1.89, 6.12, 0.16], [0.7, 4.87, 8.59], [4.28, 10.38, 2.1], [6.07, 3.93, 1.97], [1.92, 9.76, 3.13], [3.99, 9.34, 4.59], [1.79, 1.47, 3.3], [5.09, 8.58, 6.73], [8.36, 4.73, 9.26], [4.28, 5.41, 0.77], [8.32, 2.32, 0.66], [0.82, 7.45, 4.08], [1.01, 8.59, 0.69], [8.05, 2.23, 3.64], [9.25, 6.69, 4.16], [5.41, 1.97, 10.98], [0.17, 8.27, 8.17], [6.03, 8.13, 9.3], [9.77, 10.46, 7.78], [2.67, 0.34, 5.7], [3.2, 3.52, 9.75], [10.42, 9.02, 5.47], [7.97, 1.32, 6.15], [2.29, 3.32, 1.06], [2.31, 8.21, 6.27], [9.15, 10.58, 3.81], [0.17, 2.74, 10.86], [9.95, 7.71, 10.57], [1.11, 5.47, 5.55], [4.01, 4.33, 7.27], [1.29, 2.37, 6.93]], "Si": [[8.16, 3.4, 8.34], [5.45, 9.6, 9.68], [3.33, 6.68, 0.82], [4.4, 3.56, 8.64], [0.09, 9.92, 8.39], [7.66, 6.52, 4.33], [7.02, 5.28, 1.83], [5.87, 10.25, 1.85], [1.27, 0.85, 6.4]]}}, "density": {"method": "The volume that VASP's r²SCAN+rVV10 gave after the learned potential's quench.", "known_error": "It was 4% from the measured density (root mean square) in 45 oxide glasses and dense films.", "g_per_cm3": 7.13}, "thermal_conductivity": {"method": "Calculated by the harmonic theory of Allen and Feldman, in r²SCAN+rVV10 without spin, by our plane-wave PAW DFT code. That relaxed the cell's atoms again at its volume, to 0.003 eV/Å, and found its force constants by perturbation theory, at 500 eV and Γ. They were interpolated to 4×4×4 wavevectors, with the long-ranged forces of the Born charges. A mode's diffusivity sums its couplings to the others by the heat flux, and we gave that sum's delta function a Gaussian's standard deviation of 1.2 meV, which is four spacings of the lower half of the modes. The modes have Bose–Einstein statistics, and the structure is frozen at every temperature. Anharmonicity, the long free paths of sound waves, any electrons' heat and a film's interfaces are left out.", "known_error": "It usually reads low, and it failed its check on films. For about 55 bulk oxide glasses at room temperature, it gave a median 0.8 of the measured value, and 0.65 to 1.1 for eight in ten. About a quarter of those were measured as diffusivities, which we multiplied by our own heat capacities. For 19 oxide and nitride films the median was 0.8 too, but that range was 0.5 to 1.6, and it predicted the changes between one laboratory's films no better than assuming none. In–Zn and In–Ga–Zn oxides read 0.45 to 0.75, and no oxide of Hf or Zr could be checked. Other temperatures are nearly unchecked, and the cold values can be much lower still, as Si₃N₄'s was at 100 K.", "at_300_k_w_per_m_k": 0.661, "along_x_y_and_z_at_300_k_w_per_m_k": [0.601, 0.707, 0.675], "by_temperature_w_per_m_k": {"100 K": 0.332, "150 K": 0.45, "200 K": 0.541, "250 K": 0.609, "300 K": 0.661, "400 K": 0.729, "500 K": 0.769, "600 K": 0.795}}, "dielectric_response": {"method": "Perturbation theory in r²SCAN+rVV10 by our DFT code, on a shifted 2×2×2 mesh, with the ions' part from the harmonic modes at Γ. One soft mode can dominate that part in a cell.", "known_error": "These weren't themselves checked against measurements. In 356 oxide cells both constants were a median 2% above those of a method in VASP, whose static constant erred by about 25% against measured oxides. That one was 1.6 to 1.8 times too high for five of nine films with much La or Zr, and only 0.4 to 0.6 of the four highest measured constants, those of Nb₂O₅, SrTa₂O₆, LaLuO₃ and a bismuth borate.", "electronic_dielectric_constant": 3.58, "static_dielectric_constant": 12.4, "mean_born_charges_e": {"Hf": 4.76, "O": -2.23, "Si": 3.63}}, "run_times": ["r²SCAN+rVV10 relaxation, perturbation theory with a field and Allen–Feldman sums in our DFT code (102 atoms): 757 s on 16 vCPUs (AMD EPYC)."]}